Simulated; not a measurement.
{"formula": "C8H6N2O4", "space_group": "C222_1", "property": "spin–orbit splittings at the band edges", "method": {"name": "r²SCAN with spin–orbit coupling", "program": "dft", "known_error": "In our tests on 11 semiconductors with no atom heavier than tellurium, r²SCAN's split-off energies were typically 5% under the measured ones (in Carrier and Wei, arXiv:cond-mat/0403409), while its gaps are usually too narrow, and its spin splittings have had only one test against measurement (Sakano et al., arXiv:1205.3005)."}, "notes": ["The bands, and so the gap, were made self-consistent with spin–orbit coupling, with no atom moved.", "Coordinates of k are in the reciprocal axes of the conventional cell.", "The remaining notes are on the crystal's structure and ground state.", "In a crystal of molecules, the gap in r²SCAN+rVV10 was typically 35 to 45% narrower than by G₀W₀ in our tests."], "caution": "The crystal's structure or ground state is in some doubt; see the notes after the results.", "structure": {"cell": {"a": 4.147, "b": 17.345, "c": 10.355}, "sites": [["C", "8c", 0.1086, 0.2108, 0.1986], ["C", "8c", 0.1115, 0.349, 0.199], ["C", "8c", 0.1161, 0.4891, 0.195], ["C", "8c", 0.2192, 0.2796, 0.1472], ["H", "8c", 0.1273, 0.0654, 0.4798], ["H", "8c", 0.1065, 0.2192, 0.5695], ["H", "8c", 0.1981, 0.1567, 0.1609], ["O", "8c", 0.0305, 0.0811, 0.5663], ["O", "8c", 0.2043, 0.4488, 0.8516], ["N", "8c", 0.2213, 0.4196, 0.1535]], "relaxed_in": "r²SCAN+rVV10", "starting_structure": "a measured one from the Crystallography Open Database"}, "values": {"r²SCAN_gap_without_the_coupling_eV": 2.67, "r²SCAN_gap_with_the_coupling_eV": 2.67, "valence_top_at": "zone-boundary point k = (0, 1, 0)", "conduction_bottom_at": "near k = (0.44, 1, 0)", "valence_spin_splitting_meV": 0, "valence_spin_splitting_coefficient_α_eV_Å": "under 0.05", "conduction_spin_splitting_meV": 0}, "ground_state": {"method": "r²SCAN+rVV10", "program": "dft", "energy_above_hull_meV_per_atom": 365, "magnetic_order": "none"}, "notes_on_the_results": {"notes": ["Without the coupling, neither edge is a threefold level that lies clear of the other bands, so no split-off energy is given.", "Spins at the valence edge: the band's two branches lie within 1 meV of each other. Near the zone-boundary point k = (0, 1, 0) they have no splitting that is linear in k, or one with a coefficient under 0.05 eV Å. The fit gives about 0.005, which is too small to be resolved here.", "Spins at the conduction edge: the band's two branches lie within 1 meV of each other. The edge lies 0.200 Å⁻¹ from the zone-boundary point k = (0.5, 0.5, 0), where time reversal makes them meet, and 6.7 meV lower than the band there. That is more than the splitting, so the edge has been moved by something else, and no linear coefficient describes it.", "The remaining notes are on the crystal's structure and ground state.", "Its volume ends 5% smaller than in the measured structure from which it began. The calculation leaves out thermal and zero-point expansion.", "Another structure of this formula, a measured one (COD 2005476) in space group P-1, made of separate C₄H₃O₂N molecules, lies 113 meV per atom below the crystal."]}, "run_times": {"this_property": ["r²SCAN single point (40 atoms, 48 k-points): 38 s on 4 vCPUs (Intel Xeon).", "r²SCAN single point (40 atoms, 120 k-points): 11 s on 16 vCPUs (AMD EPYC).", "r²SCAN single point with band energies, 2 runs (40 atoms, 48 k-points): 9 s (bands at 22 k-points) and 18 s (bands at 47 k-points) on 16 vCPUs (AMD EPYC).", "r²SCAN+SOC single point with band energies (40 atoms, 48 k-points, with a search for the band edges over many further k-points): 64 s on 16 vCPUs (AMD EPYC).", "Together these used 30 vCPU-minutes."]}}